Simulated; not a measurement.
{"formula": "ZnGe0.875Si0.125P2", "space_group": "I-42d", "property": "random alloy", "of": {"alloy": "ZnGe1-xSixP2", "x": 0.125}, "method": {"name": "r²SCAN on a special quasirandom cell of 128 atoms, at 0 K and without the entropy of mixing; the gap is HSE06's without spin–orbit coupling, self-consistent on one k-point, plus what a dense mesh adds in the end members, and with degenerate band edges averaged", "program": "The DFT code, and icet 4.0 for the arrangement", "known_error": "In our tests on 14 alloys of tetrahedral semiconductors, the gap (with spin–orbit coupling, where that was calculated) was on average 0.2 eV narrower than the measured one (mostly at low temperature); and six alloys' interaction parameters lay on average 0.03 eV from those fitted to phase diagrams, usually above."}, "notes": ["In our tests two codes' mixing energies differed by up to 1.3 meV per atom, which here would be 0.05 eV in the interaction parameter.", "The cell holds only 4 Si atoms, so it is a rough stand-in for a random alloy, above all for the bowing.", "The distances are means over each shared site's 4 nearest atoms.", "The formation energy is relative to hcp Zn, diamond Ge, diamond Si and black P (measured enthalpies usually start from red P or else from white P, which lies higher).", "Coordinates of k are in the reciprocal axes of the conventional cell."], "structure": {"cell": {"a": 5.438, "c": 10.697}, "sites": [["Zn", "4a", 0, 0, 0], [{"Ge": 0.875, "Si": 0.125}, "4b", 0, 0, 0.5], ["P", "8d", 0.2558, 0.25, 0.125]], "relaxed_in": "r²SCAN", "starting_structure": "one between the relaxed ZnGeP2 and ZnSiP2, both begun in the structure of ZnGeP2, which is a measured one from the Crystallography Open Database"}, "values": {"band_gap_eV": 1.9, "band_gap_with_spin_orbit_eV": 1.89, "gap_type": "indirect", "valence_top_at": "Γ", "conduction_bottom_at": "near k = (0.14, 0, 1)", "least_direct_gap_eV": 2.03, "gaps_to_the_conduction_edge_at_other_points_eV": {"zone-boundary point k = (0.5, 0.5, 0)": 2.13}, "bowing_at_this_x_eV": 0.08, "end_members_gaps_in_this_structure_eV": {"ZnGeP2": 1.89, "ZnSiP2": 1.98}, "mixing_energy_meV_per_atom": 0.5, "interaction_parameter_eV_per_shared_site": 0.02, "formation_energy_eV_per_atom": -0.304, "density_g_per_cm3": 4.08, "volume_Å3_per_atom": 19.77, "volume_above_vegards_law_percent": 0.0, "mean_nearest_neighbour_distances_Å": {"Ge–P": 2.33, "Si–P": 2.27}}, "ground_state": {"method": "r²SCAN", "program": "dft", "energy_above_hull_meV_per_atom": 1}, "notes_on_the_results": {"notes": ["The bowing is of the gap from Γ to near k = (0.14, 0, 1), which is 1.89 eV in ZnGeP2 and 2.07 in ZnSiP2.", "The structure is the supercell's average, in ZnGeP2's symmetry, and the atoms lie up to 0.07 Å from its sites. A learned potential took the relaxation's first steps, and DFT finished it."]}, "run_times": {"this_property": ["r²SCAN single point, 2 runs (8 atoms): 4 s (75 k-points, spin-polarised) and 7 s (245 k-points) on 4 vCPUs.", "r²SCAN relaxation (8 atoms, 75 k-points, 4 steps): 6 s on 4 vCPUs (AMD EPYC 9R45).", "r²SCAN single point with band energies, 2 runs (8 atoms, 75 k-points): 4 s (bands at 16 k-points) and 11 s (bands at 62 k-points) on 4 vCPUs (AMD EPYC).", "The learned potential PET-MAD, first guess at the structure, which DFT may not use (8 atoms): 19 s on 4 vCPUs (AMD EPYC).", "r²SCAN single point, 4 runs (8 atoms): from 6 s (75 k-points, spin-polarised) to 12 s (128 k-points) on 4 vCPUs (AMD EPYC), summing to 33 s.", "r²SCAN relaxation (8 atoms, 75 k-points, 4 steps): 6 s on 4 vCPUs (AMD EPYC).", "r²SCAN relaxation (128 atoms, 2×2×2 k-mesh, 4 steps): 2.3 min on 16 vCPUs (AMD EPYC).", "r²SCAN single point with band energies, 4 runs (8 atoms): from 6 s (75 k-points, bands at 11 k-points) to 9 s (75 k-points, bands at 61 k-points) on 4 vCPUs (AMD EPYC), summing to 28 s.", "r²SCAN single point with band energies (128 atoms, 1 k-point, bands at 10 k-points): 1.9 min on 16 vCPUs (AMD EPYC).", "The learned potential PET-MAD, relaxations of the shaken end members, with the choice of their supercell (128 atoms): 86 s on 4 vCPUs (AMD EPYC).", "HSE06 single point with band energies, 4 runs (8 atoms, bands at 4 k-points): from 10 s (75 k-points) to 29 s (16 k-points) on 16 vCPUs, summing to 74 s.", "icet and the learned potential PET-MAD, search for a special quasirandom structure, and its relaxation to start DFT from (128 atoms): 59 s on 4 vCPUs (AMD EPYC).", "r²SCAN+SOC single point with band energies, 2 runs (8 atoms, 16 k-points, bands at 4 k-points): 9 to 12 s each on 4 vCPUs (AMD EPYC).", "HSE06 single point with unfolded bands (128 atoms, 1 k-point, bands at 4 k-points): 36 min on 32 vCPUs (AMD EPYC).", "Together these used 21 vCPU-hours.", "Its runs, timed or not, include those on its pure end members."]}}